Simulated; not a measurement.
{"formula": "NaYb(SO4)F", "space_group": "C2/c", "property": "band gap", "method": {"name": "HSE06, without phonons or spin–orbit coupling, but for the values that name the coupling", "program": "dft", "known_error": "In our tests on two compounds of divalent ytterbium, HSE06's gap without spin–orbit coupling was 0.3 and 0.85 eV narrower than the measured one."}, "notes": ["The change that spin–orbit coupling makes to the gap is from HSE06 made self-consistent with it.", "HSE06 puts ytterbium's filled 4f levels too high, so a gap that starts from them is too narrow, and far too narrow with the coupling.", "Coordinates of k are in the reciprocal axes of the conventional cell.", "The remaining notes are on the crystal's structure and ground state.", "r²SCAN binds trivalent Yb too weakly, by about 0.6 eV for each Yb atom beyond its usual error, and divalent YbCl₂ by 0.4, in our tests against measurement."], "caution": "The crystal's structure or ground state is in some doubt; see the notes after the results.", "structure": {"cell": {"a": 6.953, "b": 9.024, "c": 7.974, "beta": 112.11}, "sites": [["Na", "4e", 0, 0.3447, 0.25], ["Yb", "4a", 0, 0, 0], ["S", "4e", 0, 0.6784, 0.25], ["O", "8f", 0.1101, 0.2264, 0.6628], ["O", "8f", 0.1492, 0.4194, 0.8884], ["F", "4e", 0, 0.1074, 0.25]], "relaxed_in": "r²SCAN", "starting_structure": "a calculated one from the Open Quantum Materials Database"}, "values": {"band_gap_eV": 1.9, "gap_type": "direct", "valence_top_at": "Γ", "conduction_bottom_at": "Γ", "least_direct_gap_eV": 1.9, "band_gap_with_spin_orbit_eV": 1.29, "least_direct_gap_with_spin_orbit_eV": 1.29}, "ground_state": {"method": "r²SCAN", "program": "dft", "energy_above_hull_meV_per_atom": 155, "band_gap_eV": 0.0, "band_gap_with_spin_orbit_eV": 0.0, "magnetic_order": "none"}, "notes_on_the_results": {"notes": ["The valence bands are as high at the zone-boundary point k = (0.5, 0.5, 0), to within 0.01 eV.", "The structure was relaxed as a metal's, since r²SCAN leaves it no gap.", "The remaining notes are on the crystal's structure and ground state.", "r²SCAN puts ytterbium's filled 4f states too high, which often closes a gap. In that functional the crystal's electrons nearly fill whole bands, so the real one may well be a semiconductor.", "Spin–orbit coupling takes the ground state's density of states at the Fermi level from 0.21 to 0.99 per eV per atom. So large a change may come from a sharp peak, and is then unreliable."]}, "run_times": {"this_property": ["HSE06 single point with band energies, 3 runs (16 atoms): from 2.1 min (63 k-points, bands at 10 k-points) to 5.3 min (30 k-points, bands at 9 k-points) on 16 vCPUs, summing to 10 min.", "HSE06+SOC single point with band energies (16 atoms, 45 k-points, bands at 2 k-points): 7.6 min on 32 vCPUs (Intel Xeon).", "Together these used 6.8 vCPU-hours."]}}